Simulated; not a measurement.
{"material": "amorphous Ca₀.₇Si₀.₃O₁.₁₁N₀.₁₂ on InP", "family": "amorphous insulators on silicon, germanium and other cubic channels", "design": {"channel": "InP", "host": "Ca", "guest": "Si", "share": 0.3, "nitrogen": 0.1}, "what": "one periodic stack of amorphous Ca₀.₇Si₀.₃O₁.₁₁N₀.₁₂ and InP(001), with two interfaces", "formula": "Ca49In48N10O88P40Si21", "method": "A stack is periodic, with two abrupt interfaces on InP(001), and has no native oxide, interlayer, hydrogen or fixed charge. Both of the channel's faces end in In. The insulator has just enough extra anions to take the electrons of the faces' cut bonds. The insulator was melted and quenched between the faces by the learned potential PET-MAD, with every mass set to 25 u, under restraints that keep the channel whole, its back bonds free of anions, the anions apart and the film unpolarised. Then r²SCAN relaxed it for up to about eight steps at one k-point, with the channel's inner planes held, and lined up the two sides by the potentials at their atoms. The insulator's edges are medians over 6 cells of the glass alone, which PET-MAD quenched and r²SCAN relaxed. They are from PBE0 with 1/ε∞ of exact exchange, in one snapshot of PET-MAD's zero-point and 300 K vibrations. The channel's edges are HSE06's at r²SCAN's lattice, with the valence edge raised as spin–orbit coupling raises r²SCAN's. The code is our DFT code, but for the channel's lattice and spin–orbit shift and the glass's ε∞, which are VASP's.", "check_against_measurements": {"summary": "This method failed its check, against internal photoemission from one group on 12 channels and photoemission from seven groups on silicon. Between channels, a change in the insulator's conduction edge over the channel's valence edge was 0.68 eV off (root mean square), where 0.5 was allowed and predicting no change gives 0.70. A change of insulator was 0.69 eV off for electrons, against 0.64, and 0.87 for holes, against 0.92. Without silica, both were about twice as far off as predicting no change. Against internal photoemission, the conduction edges of insulators other than silica lay 0.5 eV too low on silicon, on average, and 0.5 eV too high on germanium. Barriers for holes were 0.7 eV too high on average, and Al₂O₃'s and HfO₂'s on silicon 0.9 to 2.3 eV too high. Nine of the alloy channels weren't compared, SiGe among them. The channel's gap, which the barrier for electrons subtracts, is unchecked, as are the density, the permittivity and the bonds.", "properties": {}}, "caveats": ["The potential feels no long-range field, and it sets where the ions near the interface end up, and so the interface's dipole. Melting eight pairs again in r²SCAN moved their mean barriers by up to 0.7 eV, and the standard errors leave that out.", "A stack has a gap if r²SCAN gives it over 0.3 eV at its one k-point. The others are averaged in, and the mean is unsound if they are the majority.", "By our own rule, a cell is partly crystallised if its cations' strongest Bragg peak is over half a perfect crystal's. Glassy ones have 0.15 to 0.4 of it, and some lie between.", "The hybrid's gaps of these glasses can miss those of real films by about 2 eV either way. Silica's is 9.9 eV against a measured 8.9 (Afanas'ev and Stesmans, 2000)."], "this_stack": {"electron_barrier_ev": 2.946, "hole_barrier_ev": 0.788, "r2scan_gap_at_one_k_point_ev": 0.925}, "mean_of_all_stacks": {"electron_barrier_ev": 2.645, "hole_barrier_ev": 1.084, "percent_with_a_gap": 90.0}, "partly_crystallised": false, "strongest_bragg_peak_of_the_cations": 0.152, "mean_atom_of_the_channel_faces": {"bonds_to_insulator_anions": 2.062, "bonds_to_insulator_cations": 0.188, "bonds_along_the_face": 0.0, "share_with_under_four_bonds": 0.062}, "largest_force_left_ev_angstrom": 0.038, "quench_ps": 13.8, "structure_from_learned_potential": {"lattice_angstrom": [[11.81, 0.0, 0.0], [0.0, 11.81, 0.0], [0.0, 0.0, 35.803]], "sites_fractional": [["In", 0.9948, 0.9471, 0.4185], ["In", 0.2809, 0.2888, 0.4143], ["In", 0.0477, 0.5755, 0.4153], ["In", 0.2885, 0.7628, 0.4151], ["In", 0.4861, 0.0201, 0.4199], ["In", 0.7434, 0.2308, 0.4082], ["In", 0.5204, 0.4993, 0.4009], ["In", 0.7058, 0.7417, 0.4152], ["P", 0.1257, 0.3936, 0.376], ["P", 0.3703, 0.1356, 0.373], ["P", 0.1366, 0.8675, 0.3738], ["P", 0.3853, 0.6307, 0.3683], ["P", 0.6409, 0.3653, 0.365], ["P", 0.8943, 0.1139, 0.3759], ["P", 0.6129, 0.8877, 0.3744], ["P", 0.8689, 0.6335, 0.3743], ["In", 0.0058, 0.2558, 0.3324], ["In", 0.2503, 0.0033, 0.3311], ["In", 0.9987, 0.7496, 0.3307], ["In", 0.2515, 0.5032, 0.33], ["In", 0.4983, 0.2477, 0.3288], ["In", 0.7532, 0.0009, 0.3322], ["In", 0.507, 0.7585, 0.3288], ["In", 0.7618, 0.5072, 0.3289], ["P", 0.125, 0.125, 0.2886], ["P", 0.375, 0.375, 0.2886], ["P", 0.125, 0.625, 0.2886], ["P", 0.375, 0.875, 0.2886], ["P", 0.625, 0.125, 0.2886], ["P", 0.875, 0.375, 0.2886], ["P", 0.625, 0.625, 0.2886], ["P", 0.875, 0.875, 0.2886], ["In", 0.0, 0.0, 0.2474], ["In", 0.25, 0.25, 0.2474], ["In", 0.0, 0.5, 0.2474], ["In", 0.25, 0.75, 0.2474], ["In", 0.5, 0.0, 0.2474], ["In", 0.75, 0.25, 0.2474], ["In", 0.5, 0.5, 0.2474], ["In", 0.75, 0.75, 0.2474], ["P", 0.125, 0.375, 0.2062], ["P", 0.375, 0.125, 0.2062], ["P", 0.125, 0.875, 0.2062], ["P", 0.375, 0.625, 0.2062], ["P", 0.625, 0.375, 0.2062], ["P", 0.875, 0.125, 0.2062], ["P", 0.625, 0.875, 0.2062], ["P", 0.875, 0.625, 0.2062], ["In", 0.0, 0.25, 0.1649], ["In", 0.25, 0.0, 0.1649], ["In", 0.0, 0.75, 0.1649], ["In", 0.25, 0.5, 0.1649], ["In", 0.5, 0.25, 0.1649], ["In", 0.75, 0.0, 0.1649], ["In", 0.5, 0.75, 0.1649], ["In", 0.75, 0.5, 0.1649], ["P", 0.125, 0.125, 0.1237], ["P", 0.375, 0.375, 0.1237], ["P", 0.125, 0.625, 0.1237], ["P", 0.375, 0.875, 0.1237], ["P", 0.625, 0.125, 0.1237], ["P", 0.875, 0.375, 0.1237], ["P", 0.625, 0.625, 0.1237], ["P", 0.875, 0.875, 0.1237], ["In", 0.0006, 0.9999, 0.0806], ["In", 0.2471, 0.2505, 0.0819], ["In", 0.0042, 0.4989, 0.0836], ["In", 0.2472, 0.7529, 0.0819], ["In", 0.4961, 0.0036, 0.0822], ["In", 0.7482, 0.253, 0.0834], ["In", 0.495, 0.5032, 0.0832], ["In", 0.7476, 0.7552, 0.0833], ["P", 0.1199, 0.3718, 0.0403], ["P", 0.3684, 0.1258, 0.0395], ["P", 0.1352, 0.8842, 0.0371], ["P", 0.3674, 0.6201, 0.04], ["P", 0.619, 0.378, 0.0426], ["P", 0.8731, 0.1313, 0.0402], ["P", 0.6205, 0.8743, 0.0408], ["P", 0.8986, 0.6488, 0.0453], ["In", 0.9759, 0.27, 0.9973], ["In", 0.2696, 0.9933, 0.991], ["In", 0.0392, 0.7418, 0.9951], ["In", 0.2362, 0.5005, 0.9983], ["In", 0.5012, 0.2416, 0.9998], ["In", 0.7198, 0.0324, 0.0037], ["In", 0.4745, 0.7637, 0.0023], ["In", 0.7672, 0.5103, 0.0178], ["Ca", 0.7953, 0.531, 0.4601], ["O", 0.7013, 0.5519, 0.6629], ["Ca", 0.7098, 0.3541, 0.9423], ["O", 0.452, 0.4199, 0.7517], ["O", 0.0033, 0.4249, 0.5446], ["O", 0.5169, 0.3099, 0.9484], ["O", 0.8474, 0.7316, 0.6701], ["Si", 0.1352, 0.4939, 0.6934], ["Ca", 0.9507, 0.8841, 0.5576], ["O", 0.4305, 0.3813, 0.4325], ["O", 0.7312, 0.6976, 0.9044], ["Ca", 0.1015, 0.9535, 0.7615], ["Ca", 0.1889, 0.7916, 0.6069], ["Ca", 0.8132, 0.7992, 0.9506], ["Ca", 0.0179, 0.3061, 0.462], ["O", 0.5406, 0.1658, 0.6711], ["O", 0.7624, 0.61, 0.9687], ["Ca", 0.8604, 0.8945, 0.7035], ["Ca", 0.0526, 0.2283, 0.7293], ["Ca", 0.3781, 0.5698, 0.6379], ["O", 0.1987, 0.558, 0.7281], ["O", 0.3966, 0.3215, 0.5105], ["N", 0.4655, 0.3341, 0.8632], ["O", 0.573, 0.6256, 0.8488], ["Ca", 0.3605, 0.9588, 0.504], ["O", 0.904, 0.2439, 0.5744], ["Si", 0.7563, 0.1674, 0.7351], ["Ca", 0.4906, 0.0201, 0.8366], ["Ca", 0.2025, 0.3671, 0.5431], ["Si", 0.5785, 0.8823, 0.6366], ["O", 0.128, 0.775, 0.6701], ["Si", 0.7193, 0.6873, 0.6673], ["Ca", 0.3734, 0.0369, 0.6861], ["Ca", 0.5541, 0.482, 0.7039], ["O", 0.8848, 0.1596, 0.7533], ["Si", 0.3453, 0.2842, 0.842], ["Si", 0.4697, 0.2502, 0.6409], ["O", 0.6513, 0.7256, 0.7063], ["Si", 0.5151, 0.766, 0.704], ["N", 0.3616, 0.6889, 0.5838], ["O", 0.9011, 0.7943, 0.7571], ["Si", 0.455, 0.6928, 0.8573], ["Ca", 0.2129, 0.2632, 0.9327], ["O", 0.0364, 0.3772, 0.7698], ["Si", 0.5917, 0.2949, 0.8435], ["Ca", 0.8094, 0.3467, 0.5199], ["Ca", 0.9881, 0.8643, 0.8724], ["O", 0.7459, 0.203, 0.6416], ["O", 0.3466, 0.1845, 0.6368], ["Si", 0.3183, 0.1022, 0.78], ["Ca", 0.2817, 0.7369, 0.7266], ["O", 0.9599, 0.941, 0.8103], ["O", 0.8402, 0.4226, 0.9017], ["N", 0.5088, 0.8861, 0.6775], ["Ca", 0.2272, 0.7383, 0.924], ["Ca", 0.8014, 0.3804, 0.6653], ["Ca", 0.0304, 0.6406, 0.7523], ["O", 0.9905, 0.4941, 0.4639], ["N", 0.7273, 0.0561, 0.7039], ["Ca", 0.5955, 0.9616, 0.7476], ["O", 0.6746, 0.1265, 0.7717], ["Si", 0.319, 0.2139, 0.4945], ["Ca", 0.7305, 0.5245, 0.8636], ["Ca", 0.8974, 0.5932, 0.5584], ["O", 0.2896, 0.4236, 0.9516], ["Si", 0.3527, 0.5733, 0.5551], ["O", 0.0312, 0.9692, 0.6986], ["O", 0.1625, 0.357, 0.6959], ["O", 0.785, 0.3232, 0.4559], ["O", 0.7484, 0.1707, 0.9214], ["Si", 0.4141, 0.8174, 0.5685], ["Ca", 0.8496, 0.3426, 0.7829], ["Ca", 0.4371, 0.4604, 0.9155], ["Ca", 0.5403, 0.2537, 0.7551], ["N", 0.2146, 0.2825, 0.4695], ["Si", 0.1416, 0.9112, 0.6789], ["O", 0.9449, 0.7444, 0.5152], ["Ca", 0.7858, 0.0743, 0.4846], ["O", 0.3088, 0.9897, 0.8076], ["Ca", 0.3421, 0.4884, 0.4755], ["Ca", 0.1031, 0.2749, 0.8161], ["Ca", 0.5489, 0.1488, 0.9146], ["O", 0.6353, 0.1147, 0.4397], ["O", 0.6521, 0.2521, 0.5283], ["Si", 0.673, 0.1103, 0.6642], ["O", 0.0004, 0.7358, 0.445], ["O", 0.4237, 0.0291, 0.8929], ["O", 0.2467, 0.228, 0.869], ["O", 0.3564, 0.85, 0.9682], ["O", 0.7496, 0.53, 0.5223], ["Ca", 0.2244, 0.0784, 0.5884], ["O", 0.8121, 0.9839, 0.9567], ["O", 0.302, 0.9029, 0.5647], ["Ca", 0.0943, 0.6326, 0.4948], ["O", 0.2161, 0.0803, 0.9464], ["O", 0.3457, 0.4595, 0.5829], ["Ca", 0.6916, 0.1531, 0.5826], ["O", 0.8799, 0.024, 0.886], ["O", 0.0306, 0.3001, 0.9435], ["O", 0.622, 0.1647, 0.8517], ["O", 0.7385, 0.9013, 0.7985], ["O", 0.1768, 0.8499, 0.877], ["O", 0.0442, 0.0567, 0.562], ["O", 0.4451, 0.3779, 0.658], ["Ca", 0.6075, 0.6701, 0.5054], ["O", 0.4009, 0.6775, 0.8996], ["O", 0.1553, 0.7717, 0.7716], ["O", 0.4608, 0.5536, 0.5266], ["O", 0.0023, 0.5269, 0.6961], ["O", 0.6675, 0.9579, 0.9014], ["Ca", 0.686, 0.802, 0.8527], ["N", 0.6639, 0.3871, 0.8195], ["O", 0.4979, 0.8781, 0.5996], ["O", 0.9247, 0.2413, 0.8325], ["O", 0.2725, 0.1466, 0.5309], ["O", 0.6098, 0.5959, 0.4391], ["N", 0.767, 0.7412, 0.4688], ["O", 0.4463, 0.6535, 0.6889], ["O", 0.8527, 0.3922, 0.9857], ["O", 0.4229, 0.0849, 0.7491], ["O", 0.2121, 0.6228, 0.4432], ["Si", 0.6624, 0.6317, 0.9373], ["O", 0.2406, 0.5571, 0.5277], ["Si", 0.901, 0.7901, 0.4733], ["O", 0.6517, 0.0042, 0.6322], ["O", 0.578, 0.726, 0.9562], ["Ca", 0.2447, 0.0312, 0.8845], ["Si", 0.9396, 0.1313, 0.5474], ["O", 0.828, 0.0467, 0.5483], ["Ca", 0.9573, 0.4919, 0.9422], ["O", 0.4705, 0.7993, 0.7451], ["O", 0.3946, 0.1882, 0.811], ["O", 0.4888, 0.8284, 0.8533], ["O", 0.1292, 0.6113, 0.9701], ["Si", 0.8673, 0.8427, 0.7979], ["O", 0.6597, 0.7677, 0.634], ["Si", 0.9873, 0.3567, 0.5846], ["Ca", 0.5568, 0.2623, 0.4732], ["O", 0.1908, 0.5333, 0.6529], ["N", 0.7231, 0.3046, 0.7231], ["O", 0.6145, 0.5139, 0.9229], ["O", 0.5803, 0.0966, 0.9789], ["O", 0.1113, 0.3049, 0.5953], ["Ca", 0.823, 0.0875, 0.8161], ["O", 0.0141, 0.7317, 0.5895], ["O", 0.992, 0.7773, 0.9405], ["Ca", 0.2586, 0.3904, 0.755], ["O", 0.2846, 0.383, 0.818], ["Ca", 0.9988, 0.6432, 0.6462], ["O", 0.3785, 0.8899, 0.4436], ["Ca", 0.4903, 0.8705, 0.9174], ["Ca", 0.5194, 0.3747, 0.555], ["Ca", 0.4706, 0.495, 0.8086], ["O", 0.922, 0.4419, 0.6126], ["Ca", 0.9089, 0.245, 0.8925], ["O", 0.1867, 0.9675, 0.6397], ["Ca", 0.2411, 0.3468, 0.6386], ["O", 0.4077, 0.1274, 0.4722], ["O", 0.537, 0.2552, 0.6021], ["Si", 0.7756, 0.0355, 0.9151], ["N", 0.9135, 0.9357, 0.468], ["O", 0.2406, 0.9236, 0.7107], ["Ca", 0.2612, 0.8072, 0.8204], ["O", 0.3648, 0.6502, 0.8267], ["N", 0.1949, 0.1591, 0.7673], ["O", 0.9397, 0.1891, 0.5059], ["O", 0.8663, 0.7522, 0.8331], ["O", 0.4783, 0.8173, 0.5284]]}, "structure_after_r2scan": {"lattice_angstrom": [[11.81, 0.0, 0.0], [0.0, 11.81, 0.0], [0.0, 0.0, 35.803]], "sites_fractional": [["In", 0.9842, 0.9543, 0.4148], ["In", 0.2676, 0.281, 0.4137], ["In", 0.0417, 0.5724, 0.4173], ["In", 0.281, 0.7571, 0.414], ["In", 0.4771, 0.015, 0.419], ["In", 0.7407, 0.2267, 0.41], ["In", 0.5125, 0.4928, 0.4017], ["In", 0.7013, 0.736, 0.4168], ["P", 0.1218, 0.3956, 0.3753], ["P", 0.3655, 0.1333, 0.372], ["P", 0.132, 0.8658, 0.3733], ["P", 0.3831, 0.6277, 0.3679], ["P", 0.6384, 0.3625, 0.3661], ["P", 0.8891, 0.1164, 0.3738], ["P", 0.6113, 0.885, 0.3752], ["P", 0.866, 0.6316, 0.3748], ["In", 0.0048, 0.2567, 0.3324], ["In", 0.2474, 0.9999, 0.331], ["In", 0.9957, 0.7467, 0.3312], ["In", 0.2497, 0.5012, 0.33], ["In", 0.4967, 0.246, 0.3293], ["In", 0.7504, 0.9988, 0.3324], ["In", 0.5063, 0.7572, 0.3293], ["In", 0.7595, 0.5047, 0.3297], ["P", 0.125, 0.125, 0.2886], ["P", 0.375, 0.375, 0.2886], ["P", 0.125, 0.625, 0.2886], ["P", 0.375, 0.875, 0.2886], ["P", 0.625, 0.125, 0.2886], ["P", 0.875, 0.375, 0.2886], ["P", 0.625, 0.625, 0.2886], ["P", 0.875, 0.875, 0.2886], ["In", 0.0, 0.0, 0.2474], ["In", 0.25, 0.25, 0.2474], ["In", 0.0, 0.5, 0.2474], ["In", 0.25, 0.75, 0.2474], ["In", 0.5, 0.0, 0.2474], ["In", 0.75, 0.25, 0.2474], ["In", 0.5, 0.5, 0.2474], ["In", 0.75, 0.75, 0.2474], ["P", 0.125, 0.375, 0.2062], ["P", 0.375, 0.125, 0.2062], ["P", 0.125, 0.875, 0.2062], ["P", 0.375, 0.625, 0.2062], ["P", 0.625, 0.375, 0.2062], ["P", 0.875, 0.125, 0.2062], ["P", 0.625, 0.875, 0.2062], ["P", 0.875, 0.625, 0.2062], ["In", 0.0, 0.25, 0.1649], ["In", 0.25, 0.0, 0.1649], ["In", 0.0, 0.75, 0.1649], ["In", 0.25, 0.5, 0.1649], ["In", 0.5, 0.25, 0.1649], ["In", 0.75, 0.0, 0.1649], ["In", 0.5, 0.75, 0.1649], ["In", 0.75, 0.5, 0.1649], ["P", 0.125, 0.125, 0.1237], ["P", 0.375, 0.375, 0.1237], ["P", 0.125, 0.625, 0.1237], ["P", 0.375, 0.875, 0.1237], ["P", 0.625, 0.125, 0.1237], ["P", 0.875, 0.375, 0.1237], ["P", 0.625, 0.625, 0.1237], ["P", 0.875, 0.875, 0.1237], ["In", 0.0009, 0.9981, 0.0802], ["In", 0.2489, 0.2476, 0.0816], ["In", 0.005, 0.4974, 0.0836], ["In", 0.2487, 0.7513, 0.0818], ["In", 0.4964, 0.0035, 0.081], ["In", 0.7503, 0.2503, 0.0825], ["In", 0.4974, 0.5012, 0.0833], ["In", 0.7483, 0.7539, 0.0828], ["P", 0.1171, 0.3665, 0.0406], ["P", 0.3681, 0.1253, 0.0374], ["P", 0.1342, 0.8793, 0.0368], ["P", 0.3674, 0.6163, 0.0403], ["P", 0.6194, 0.3755, 0.042], ["P", 0.8724, 0.1265, 0.0383], ["P", 0.6187, 0.8707, 0.0399], ["P", 0.8985, 0.6446, 0.0445], ["In", 0.9756, 0.2672, 0.9956], ["In", 0.264, 0.9901, 0.9898], ["In", 0.0476, 0.726, 0.9958], ["In", 0.241, 0.4892, 0.9993], ["In", 0.5023, 0.2441, 0.9976], ["In", 0.7174, 0.0265, 0.0017], ["In", 0.4706, 0.7603, 0.0014], ["In", 0.7679, 0.505, 0.0161], ["Ca", 0.7923, 0.5218, 0.4609], ["O", 0.6761, 0.525, 0.6596], ["Ca", 0.7131, 0.3518, 0.9383], ["O", 0.4484, 0.3986, 0.7526], ["O", 0.989, 0.3885, 0.5416], ["O", 0.526, 0.306, 0.9453], ["O", 0.8263, 0.7016, 0.6614], ["Si", 0.1283, 0.4708, 0.6926], ["Ca", 0.9322, 0.8617, 0.566], ["O", 0.419, 0.3741, 0.4321], ["O", 0.7316, 0.7023, 0.9054], ["Ca", 0.0779, 0.9221, 0.7558], ["Ca", 0.1788, 0.7594, 0.604], ["Ca", 0.8257, 0.7881, 0.9522], ["Ca", 0.0029, 0.3048, 0.471], ["O", 0.5233, 0.1338, 0.6697], ["O", 0.7558, 0.6099, 0.9692], ["Ca", 0.8298, 0.8466, 0.7037], ["Ca", 0.0295, 0.23, 0.7323], ["Ca", 0.3686, 0.5455, 0.637], ["O", 0.194, 0.531, 0.7274], ["O", 0.3774, 0.303, 0.5105], ["N", 0.4454, 0.3449, 0.8602], ["O", 0.5672, 0.6268, 0.8492], ["Ca", 0.348, 0.9451, 0.5025], ["O", 0.8868, 0.217, 0.5753], ["Si", 0.7428, 0.1417, 0.7345], ["Ca", 0.4725, 0.0199, 0.8379], ["Ca", 0.1936, 0.3517, 0.5442], ["Si", 0.5564, 0.8576, 0.6335], ["O", 0.1277, 0.739, 0.6667], ["Si", 0.6967, 0.6606, 0.6617], ["Ca", 0.3602, 0.0134, 0.689], ["Ca", 0.5413, 0.4483, 0.7026], ["O", 0.873, 0.1352, 0.7517], ["Si", 0.3276, 0.2858, 0.8405], ["Si", 0.4512, 0.2175, 0.6402], ["O", 0.641, 0.7116, 0.7016], ["Si", 0.5008, 0.7433, 0.7017], ["N", 0.3561, 0.6687, 0.5823], ["O", 0.8841, 0.7445, 0.7561], ["Si", 0.4465, 0.6903, 0.8566], ["Ca", 0.2129, 0.2542, 0.932], ["O", 0.0019, 0.3836, 0.7723], ["Si", 0.574, 0.2992, 0.845], ["Ca", 0.7885, 0.3252, 0.5212], ["Ca", 0.9777, 0.8358, 0.8684], ["O", 0.7266, 0.1748, 0.641], ["O", 0.3277, 0.1525, 0.6372], ["Si", 0.2988, 0.0957, 0.7815], ["Ca", 0.263, 0.7144, 0.7227], ["O", 0.9475, 0.9009, 0.8063], ["O", 0.8468, 0.4226, 0.8983], ["N", 0.4821, 0.8578, 0.6733], ["Ca", 0.216, 0.7341, 0.9233], ["Ca", 0.7802, 0.35, 0.6632], ["Ca", 0.0217, 0.5893, 0.7564], ["O", 0.9889, 0.4962, 0.4669], ["N", 0.7095, 0.029, 0.7044], ["Ca", 0.5845, 0.9362, 0.7503], ["O", 0.6668, 0.1033, 0.7732], ["Si", 0.3021, 0.1958, 0.4931], ["Ca", 0.7345, 0.5333, 0.861], ["Ca", 0.8942, 0.5651, 0.5564], ["O", 0.3014, 0.4045, 0.9551], ["Si", 0.3442, 0.5544, 0.5539], ["O", 0.001, 0.9136, 0.6946], ["O", 0.1502, 0.3333, 0.6964], ["O", 0.7902, 0.3195, 0.4565], ["O", 0.7525, 0.1591, 0.9176], ["Si", 0.4013, 0.7975, 0.5654], ["Ca", 0.8214, 0.3221, 0.7855], ["Ca", 0.4378, 0.4598, 0.9157], ["Ca", 0.5311, 0.231, 0.7597], ["N", 0.1993, 0.2657, 0.4681], ["Si", 0.1183, 0.8768, 0.6742], ["O", 0.9425, 0.7557, 0.5149], ["Ca", 0.7638, 0.0546, 0.4852], ["O", 0.2878, 0.9879, 0.811], ["Ca", 0.3257, 0.4765, 0.4751], ["Ca", 0.0883, 0.2764, 0.8154], ["Ca", 0.5447, 0.1362, 0.9152], ["O", 0.6262, 0.1125, 0.4389], ["O", 0.6325, 0.2289, 0.527], ["Si", 0.6566, 0.0801, 0.6642], ["O", 0.9977, 0.7318, 0.4457], ["O", 0.406, 0.0265, 0.8944], ["O", 0.2316, 0.2265, 0.8679], ["O", 0.3498, 0.8454, 0.9682], ["O", 0.7417, 0.5115, 0.522], ["Ca", 0.2038, 0.0498, 0.5863], ["O", 0.8013, 0.971, 0.9539], ["O", 0.2858, 0.8777, 0.5609], ["Ca", 0.0925, 0.6434, 0.4959], ["O", 0.2007, 0.0711, 0.9453], ["O", 0.3366, 0.44, 0.5814], ["Ca", 0.6701, 0.1227, 0.5824], ["O", 0.8599, 0.9851, 0.8814], ["O", 0.0306, 0.2968, 0.9417], ["O", 0.5957, 0.1678, 0.8527], ["O", 0.7287, 0.8709, 0.7947], ["O", 0.1653, 0.8389, 0.8748], ["O", 0.0253, 0.0326, 0.561], ["O", 0.4281, 0.3457, 0.6574], ["Ca", 0.5984, 0.6522, 0.505], ["O", 0.3912, 0.6739, 0.8987], ["O", 0.144, 0.7485, 0.7695], ["O", 0.45, 0.5325, 0.5247], ["O", 0.9958, 0.5036, 0.6957], ["O", 0.6453, 0.961, 0.9001], ["Ca", 0.6756, 0.8024, 0.8537], ["N", 0.6548, 0.386, 0.8216], ["O", 0.483, 0.8667, 0.5951], ["O", 0.9165, 0.2161, 0.8313], ["O", 0.2583, 0.1205, 0.5281], ["O", 0.6053, 0.5881, 0.439], ["N", 0.7637, 0.7278, 0.4702], ["O", 0.4374, 0.6251, 0.689], ["O", 0.8525, 0.3892, 0.983], ["O", 0.4054, 0.0678, 0.7518], ["O", 0.2085, 0.6198, 0.4436], ["Si", 0.6594, 0.632, 0.9366], ["O", 0.2288, 0.5413, 0.5276], ["Si", 0.895, 0.7878, 0.4724], ["O", 0.6385, 0.9743, 0.632], ["O", 0.5666, 0.7192, 0.9545], ["Ca", 0.2276, 0.023, 0.8818], ["Si", 0.9193, 0.1059, 0.5473], ["O", 0.8082, 0.0211, 0.5487], ["Ca", 0.9636, 0.4867, 0.9403], ["O", 0.4597, 0.7802, 0.7429], ["O", 0.3778, 0.1866, 0.8105], ["O", 0.4778, 0.8269, 0.8526], ["O", 0.1347, 0.5964, 0.9696], ["Si", 0.8521, 0.8025, 0.7955], ["O", 0.6308, 0.738, 0.6291], ["Si", 0.9729, 0.3278, 0.5831], ["Ca", 0.5369, 0.2517, 0.4723], ["O", 0.1836, 0.5041, 0.6518], ["N", 0.707, 0.2784, 0.7225], ["O", 0.6182, 0.5131, 0.9205], ["O", 0.5781, 0.0949, 0.9788], ["O", 0.0978, 0.2809, 0.5946], ["Ca", 0.8263, 0.0573, 0.8126], ["O", 0.0056, 0.6954, 0.5873], ["O", 0.0025, 0.7582, 0.9403], ["Ca", 0.2633, 0.3638, 0.7524], ["O", 0.2628, 0.3792, 0.8154], ["Ca", 0.9864, 0.6142, 0.6451], ["O", 0.3711, 0.8834, 0.4417], ["Ca", 0.4762, 0.8652, 0.9168], ["Ca", 0.5015, 0.3505, 0.5555], ["Ca", 0.4656, 0.4945, 0.8071], ["O", 0.9082, 0.4182, 0.6096], ["Ca", 0.9066, 0.2425, 0.8906], ["O", 0.1463, 0.9328, 0.6334], ["Ca", 0.2256, 0.3159, 0.6396], ["O", 0.3948, 0.1151, 0.4699], ["O", 0.5148, 0.2237, 0.6006], ["Si", 0.7651, 0.0213, 0.9121], ["N", 0.8884, 0.929, 0.4599], ["O", 0.2155, 0.9051, 0.7058], ["Ca", 0.2491, 0.7971, 0.8176], ["O", 0.3591, 0.6461, 0.8254], ["N", 0.1797, 0.1578, 0.7667], ["O", 0.9157, 0.1659, 0.5063], ["O", 0.8465, 0.7179, 0.8323], ["O", 0.4649, 0.7979, 0.5251]]}, "definitions": "The barrier for holes is the channel's valence edge less the insulator's, and that for electrons is the insulator's conduction edge less the channel's. By our own rule, the glass's valence edge passes over one filled level for every 20 anions, which in oxides usually puts it 0.2 to 0.7 eV under the highest, and with nitrogen can put it further. Its conduction edge passes over up to as many empty levels that are spread over fewer than ten atoms.", "run_times": ["r²SCAN and HSE06 on the channel's crystal in our DFT code (8 atoms): 28 s on 16 vCPUs (AMD EPYC).", "melt, quench and vibrations of the glass with PET-MAD, 6 runs (112 atoms): 1,668 to 2,996 s each on 4 vCPUs (AMD EPYC, Intel Xeon).", "r²SCAN relaxation of the glass in our DFT code, 6 runs (112 atoms): 234 to 1,024 s each on 16 vCPUs (AMD EPYC, Intel Xeon).", "levels of the glass in our DFT code, once with HSE06 and twice with dielectric-dependent PBE0, 6 runs (112 atoms): 234 to 1,181 s each on 16 vCPUs (AMD EPYC, Intel Xeon).", "melt and quench of the insulator on the channel with PET-MAD, 10 runs (256 atoms): 764 to 1,571 s each on 16 vCPUs (AMD EPYC, Intel Xeon).", "r²SCAN relaxation of the stack in our DFT code, 10 runs (256 atoms): 234 to 544 s each on 16 vCPUs (AMD EPYC, Intel Xeon)."]}